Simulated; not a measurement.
{"formula": "RbBi2Br7", "space_group": "P-1", "property": "band gap under pressure", "method": {"name": "r²SCAN+rVV10, from cells of slightly less and more volume with the shape and atoms relaxed, at 0 K", "program": "dft", "known_error": "In our tests of r²SCAN on nine mostly stiff crystals without moments, the gap's dE/d ln V was on average 1.0 eV from the measured one and its dE/dP 7 meV per GPa, though a soft crystal's error per GPa can be many times that."}, "notes": ["The slopes leave out spin–orbit coupling, which can change them.", "The remaining notes are on the crystal's structure and ground state.", "Without spin–orbit coupling, the gap in r²SCAN+rVV10 of a compound of Pb, Bi or Po can be far wider than the real one, as it is in PbTe and Bi₂Te₃.", "With spin–orbit coupling a gap in r²SCAN+rVV10 is usually too narrow, so it needn't be nearer the real one than the gap without."], "structure": {"cell": {"a": 7.459, "b": 9.521, "c": 10.451, "alpha": 75.66, "beta": 84.46, "gamma": 76.63}, "sites": [["Rb", "2i", 0.1072, 0.1397, 0.1963], ["Bi", "2i", 0.1897, 0.292, 0.5663], ["Bi", "2i", 0.3715, 0.643, 0.1224], ["Br", "2i", -0.0057, 0.7809, 0.1599], ["Br", "2i", 0.135, 0.6244, 0.5713], ["Br", "2i", 0.2263, 0.0092, 0.5561], ["Br", "2i", 0.2481, 0.4881, 0.947], ["Br", "2i", 0.382, 0.876, 0.9208], ["Br", "2i", 0.3872, 0.3417, 0.328], ["Br", "2i", 0.4541, 0.7987, 0.2986]], "relaxed_in": "r²SCAN+rVV10", "starting_structure": "a calculated one from the Materials Project"}, "values": {"gap_slope_with_pressure_meV_per_GPa": -75.8, "gap_slope_with_log_volume_eV": 1.17, "least_direct_gap_slope_with_log_volume_eV": 1.36, "hydrostatic_bulk_modulus_GPa": 15.5}, "ground_state": {"method": "r²SCAN+rVV10", "program": "dft", "energy_above_hull_meV_per_atom": 6, "band_gap_eV": 3.19, "band_gap_with_spin_orbit_eV": 2.41, "magnetic_order": "none"}, "notes_on_the_results": {"notes": ["With 2% less and more volume (steps of 0.02 in ln V), and the shape and atoms relaxed, the pressure changes by +0.33 and −0.29 GPa, which is a bulk modulus of 15.5 GPa. Each 1% of volume changes a by 0.46%, b by 0.29% and c by 0.22%, and the angles too.", "The r²SCAN+rVV10 gap changes by −25 meV when squeezed and by +22 meV when stretched, so dE/d ln V is 1.17 eV and dE/dP is −75.8 meV per GPa.", "The least direct gap changes by −29 meV when squeezed and by +26 meV when stretched, so its dE/d ln V is 1.36 eV and its dE/dP is −88.0 meV per GPa."]}, "run_times": {"this_property": ["r²SCAN+rVV10 relaxation in a fixed cell, 9 runs (20 atoms, 60 k-points): from 17 s (1 step) to 55 s (6 steps) on 16 vCPUs (AMD EPYC), summing to 5.8 min.", "r²SCAN+rVV10 single point with band energies, 3 runs (20 atoms, bands at 65 k-points): from 21 s to 25 s (both of those: 18 k-points) on 16 vCPUs (AMD EPYC), summing to 70 s.", "Together these used 1.9 vCPU-hours."]}}